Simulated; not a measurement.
{"formula": "La2AuZnGe2", "space_group": "Pmm2", "property": "electric field gradients and quadrupole couplings", "method": {"name": "r²SCAN", "program": "dft", "known_error": "These runs use the DFT code's usual PAW data, as the ground state did."}, "notes": ["The gradients are for atoms at rest. Vzz is the tensor's principal value of largest size. A coupling is the size of eQVzz/h, for the isotope's tabulated quadrupole moment Q (Stone, IAEA, INDC(NDS)-0833, 2021). A site's number counts its element's sites in the structure's order.", "Spin–orbit coupling is left out, which can move the gradients at and beside Au. In our tests it moved some heavy elements' by next to nothing, and Bi's in Bi₂Se₃ by over half.", "The gradients are those of the magnetic state, whose order, uneven filling of the orbitals or slight distortion can give a site a gradient or an asymmetry that the structure's symmetry forbids. Where it makes a site's atoms differ, the largest is given. An NQR line leaves out the hyperfine field of that order, which would split it."], "caution": "The crystal's structure or ground state is in some doubt; see the notes after the results.", "values": {"sites": {"La1": {"Vzz_1e21_V_per_m2": -1.63, "asymmetry": 0.72, "isotope": "139La", "quadrupole_coupling_size_MHz": 8.12, "highest_NQR_line_MHz": 1.64}, "La2": {"Vzz_1e21_V_per_m2": 1.04, "asymmetry": 0.07, "isotope": "139La", "quadrupole_coupling_size_MHz": 5.18, "highest_NQR_line_MHz": 1.11}, "Au": {"Vzz_1e21_V_per_m2": 35.5, "asymmetry": 0.09, "Vzz_axis": "along a", "isotope": "197Au", "quadrupole_coupling_size_MHz": 470, "highest_NQR_line_MHz": 235}, "Zn": {"Vzz_1e21_V_per_m2": 2.77, "asymmetry": 0.29, "isotope": "67Zn", "quadrupole_coupling_size_MHz": 8.18, "highest_NQR_line_MHz": 2.42}, "Ge1": {"Vzz_1e21_V_per_m2": -4.66, "asymmetry": 0.06, "isotope": "73Ge", "quadrupole_coupling_size_MHz": 22.1, "highest_NQR_line_MHz": 3.68}, "Ge2": {"Vzz_1e21_V_per_m2": -5.01, "asymmetry": 0.08, "isotope": "73Ge", "quadrupole_coupling_size_MHz": 23.8, "highest_NQR_line_MHz": 3.96}}}, "structure": {"cell": {"a": 4.333, "b": 4.35, "c": 7.554}, "sites": [["La", "1a", 0, 0, 0], ["La", "1b", 0, 0.5, 0.4914], ["Au", "1c", 0.5, 0, 0.3329], ["Zn", "1d", 0.5, 0.5, 0.8289], ["Ge", "1c", 0.5, 0, 0.6722], ["Ge", "1d", 0.5, 0.5, 0.1537]], "relaxed_in": "r²SCAN", "starting_structure": "a calculated one, made by putting other elements into a structure from the Materials Project or the Crystallography Open Database and relaxing it with the learned potential PET-OMat"}, "ground_state": {"method": "r²SCAN", "program": "dft", "energy_above_hull_meV_per_atom": 25, "magnetic_order": "ferromagnetic", "kind_of_order_is_decided_in_this_method": false}, "notes_on_the_results": {"notes": ["By Löwdin's projections in the DFT code, Au's d orbitals hold 9.54 electrons, and dxy + dx²−y² − (dxz + dyz)/2 − dz² is −0.04, with z along the axis of Vzz. These counts move charge from anions to cations, so they compare only between sites with like neighbours, and to about 0.03 electron. A positive imbalance makes Vzz more positive, but uneven p orbitals, which aren't counted, often outweigh it.", "The gradient at Au is less sure than the known error says. Those of linear gold(I) were 11 to 38% too small, and those of square-planar gold(III) up to 1.9 mm/s off, most of all where the measured one is near zero.", "At La1, La2, Zn, Ge1 and Ge2, a coarser mesh of k-points may change the gradient by up to a quarter, or by 0.04 × 10²¹ V/m² where it is small.", "The remaining notes are on the crystal's structure and ground state.", "The magnetic order is undecided, since the lowest states are too close to rank with confidence. DFT often gives a metal weak moments that the real one lacks, so this one's may not be real."]}, "run_times": {"this_property": ["r²SCAN single point with electric field gradients (6 atoms, 2,744 k-points, spin-polarised): 3.6 min on 16 vCPUs (Intel Xeon).", "r²SCAN single point with electric field gradients on a coarser k-mesh as a check (6 atoms, 1,320 k-points, spin-polarised): 8.8 min on 4 vCPUs (Intel Xeon).", "r²SCAN single point (6 atoms, 630 k-points, spin-polarised): 3.3 min on 4 vCPUs (AMD EPYC).", "Together these used 1.8 vCPU-hours."]}}